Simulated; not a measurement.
{"formula": "Sr3Pd2Ag", "space_group": "Pnma", "property": "relaxed structure and formation energy", "method": {"name": "r²SCAN", "program": "dft", "known_error": "On alloys and other crystals with few anions or none in our tests, it missed measured formation enthalpies by 0.05 eV per atom and volumes by 1.5% on average. Its competing phases and elements may have used any of our builds. Put on one zero, their energies agreed within 0.13 meV per atom in nine of ten, but about one magnetic run in fifty ended in another state."}, "notes": ["A learned potential took the relaxation's first steps, and DFT finished it. No distortion of lower symmetry was looked for, except any that an order of spins or orbitals brings, so the crystal may be unstable against one.", "The hull is built from a list of measured and predicted phases of these elements, in the same method. Most of those were relaxed by a learned potential and then loosely by DFT, which in a few left the potential's cell as it was.", "In our tests the cohesive energies of 22 transition metals missed by 0.4 eV per atom on average, and a compound carries its elements' errors in proportion.", "The states at the Fermi level are averaged over about 0.1 eV.", "A label such as Sr1 counts that element's sites, in the structure's order.", "The formation energy is relative to fcc Sr (ferromagnetic in r²SCAN, unlike the real metal; the moments lower that metal by about 8 meV per Sr atom), fcc Pd (ferromagnetic in r²SCAN, unlike the real metal; the moments lower that metal by about 10 meV per Pd atom) and fcc Ag.", "Our list of phases has no other structure of this formula, so none was compared."], "structure": {"cell": {"a": 12.496, "b": 4.498, "c": 12.413}, "sites": [["Sr", "4c", 0.0547, 0.25, 0.1237], ["Sr", "4c", 0.2044, 0.25, 0.8099], ["Sr", "4c", 0.3794, 0.25, 0.0602], ["Pd", "4c", 0.3116, 0.25, 0.4946], ["Pd", "4c", 0.4822, 0.25, 0.8122], ["Ag", "4c", 0.1275, 0.25, 0.3722]], "relaxed_in": "r²SCAN", "before_relaxation": {"source": "a calculated one from the Alexandria database", "space_group": "Pnma", "cell": {"a": 12.519, "b": 4.6, "c": 12.301}, "sites": [["Sr", "4c", 0.0523, 0.25, 0.1234], ["Sr", "4c", 0.2066, 0.25, 0.8083], ["Sr", "4c", 0.3794, 0.25, 0.0613], ["Pd", "4c", 0.3127, 0.25, 0.4992], ["Pd", "4c", 0.4818, 0.25, 0.8112], ["Ag", "4c", 0.1276, 0.25, 0.374]]}}, "values": {"formation_energy_eV_per_atom": -0.462, "energy_above_hull_meV_per_atom": 49, "cohesive_energy_eV_per_atom": 3.2, "band_gap_eV": 0.0, "states_at_fermi_level_per_eV_per_atom": 0.52, "unenhanced_sommerfeld_coefficient_mJ_per_K2_per_mol_of_atoms": 1.22, "density_g_per_cm3": 5.55, "volume_Å3_per_atom": 29.07, "magnetic_order": "none", "dimensions_of_bonding": 3, "is_polar": false, "nearest_neighbours_Å": {"Pd–Ag": 2.74, "Sr–Pd": 3.16, "Sr–Ag": 3.17}, "neighbours": {"Sr1": "1 Ag at 3.22 Å, 5 Pd (2 at 3.23, 2 at 3.28 and 1 at 3.37 Å) and 5 Sr (2 at 4.03, 2 at 4.05 and 1 at 4.13 Å)", "Sr2": "4 Pd (1 at 3.16, 2 at 3.22 and 1 at 3.47 Å), 2 Ag at 3.17 Å and 5 Sr (1 at 3.80, 2 at 3.97 and 2 at 4.03 Å)", "Sr3": "3 Ag (1 at 3.21 and 2 at 3.24 Å), 5 Pd (2 at 3.25, 1 at 3.34 and 2 at 3.38 Å) and 6 Sr at 3.80 to 4.13 Å", "Pd1": "1 Ag at 2.76 Å and 7 Sr at 3.22 to 3.38 Å", "Pd2": "2 Ag at 2.74 Å (110° apart) and 7 Sr at 3.16 to 3.47 Å", "Ag": "3 Pd (2 at 2.74 and 1 at 2.76 Å) and 6 Sr at 3.17 to 3.24 Å"}, "lowest_mixture_of_other_formulas": [{"formula": "Sr4Pd3Ag", "space_group": "Pmm2", "share_of_atoms": 0.667, "formation_energy_eV_per_atom": -0.534, "structure_is_from": "Alexandria"}, {"formula": "Sr2PdAg", "space_group": "P2_1/m", "share_of_atoms": 0.333, "formation_energy_eV_per_atom": -0.463, "structure_is_from": "OQMD"}], "energy_above_that_mixture_meV_per_atom": 49}, "notes_on_the_results": {"notes": ["No lower state came from starting with parallel or opposed spins."]}, "run_times": {"relaxation_and_ground_state": ["The learned potential PET-MAD, first guess at the structure, which DFT may not use (24 atoms): 12 s on 4 vCPUs (Intel Xeon).", "r²SCAN single point, 2 runs (24 atoms): 52 s (48 k-points, light settings) and 71 s (12 k-points, spin-polarised) on 4 vCPUs (Intel Xeon).", "r²SCAN single point, 12 runs: from 22 s to 2.2 min (both of those: 24 atoms, 48 k-points, spin-polarised, light settings) on 16 vCPUs (Intel Xeon), summing to 10 min.", "r²SCAN relaxation (24 atoms, 81 k-points, 4 steps): 35 s on 16 vCPUs (Intel Xeon).", "r²SCAN single point with band energies (24 atoms, 84 k-points, bands at 81 k-points): 2.1 min on 16 vCPUs (Intel Xeon).", "Together these used 3.6 vCPU-hours."]}}